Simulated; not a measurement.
{"formula": "VTc2O9", "space_group": "Cmc2_1", "property": "electric field gradients and quadrupole couplings", "method": {"name": "r²SCAN+rVV10", "program": "dft", "known_error": "In our tests on 74 crystals, none a known magnet or with a U, 83 quadrupole couplings lay typically 10% from the measured ones, but small ones can be far off, and in four salts with nearly degenerate d orbitals Fe's Mössbauer splittings were mostly 1.6 to 3 times too large."}, "notes": ["The gradients are for atoms at rest. Vzz is the tensor's principal value of largest size. A coupling is the size of eQVzz/h, for the isotope's tabulated quadrupole moment Q (Stone, IAEA, INDC(NDS)-0833, 2021). A site's number counts its element's sites in the structure's order.", "The gradients are those of the magnetic state, whose order, uneven filling of the orbitals or slight distortion can give a site a gradient or an asymmetry that the structure's symmetry forbids. Where it makes a site's atoms differ, the largest is given. An NQR line leaves out the hyperfine field of that order, which would split it.", "The remaining notes are on the crystal's structure and ground state.", "Without a U, the gap in r²SCAN+rVV10 of a compound with moments on an open d shell can be several times too narrow.", "r²SCAN+rVV10 can choose the wrong magnetic order, or give one to a crystal that really has none."], "caution": "Some of these results are doubtful; see the notes after them.", "structure": {"cell": {"a": 5.58, "b": 14.423, "c": 8.75}, "sites": [["V", "4a", 0, 0.1169, 0], ["Tc", "4a", 0, 0.2242, 0.4192], ["Tc", "4a", 0, 0.4745, 0.0934], ["O", "4a", 0, 0.0659, 0.8423], ["O", "4a", 0, 0.1295, 0.5309], ["O", "4a", 0, 0.1926, 0.2317], ["O", "4a", 0, 0.3997, 0.242], ["O", "4a", 0, 0.4161, 0.9265], ["O", "8b", 0.2447, 0.212, 0.9634], ["O", "8b", 0.2517, 0.4536, 0.6052]], "relaxed_in": "r²SCAN+rVV10", "starting_structure": "a guess, made by putting other elements into another crystal's structure, and relaxing or resizing it with learned potentials"}, "values": {"sites": {"V": {"Vzz_1e21_V_per_m2": 1.09, "asymmetry": 0.71, "Vzz_axis": "at 17° to its shortest bond (to O)", "isotope": "51V", "quadrupole_coupling_size_MHz": 1.37, "highest_NQR_line_MHz": 0.278}, "Tc1": {"Vzz_1e21_V_per_m2": -4.15, "asymmetry": 0.86, "isotope": "99Tc", "quadrupole_coupling_size_MHz": 13.0, "highest_NQR_line_MHz": 2.02}, "Tc2": {"Vzz_1e21_V_per_m2": -3.38, "asymmetry": 0.44, "isotope": "99Tc", "quadrupole_coupling_size_MHz": 10.5, "highest_NQR_line_MHz": 1.73}, "O1": {"Vzz_1e21_V_per_m2": -3.45, "asymmetry": 0.04, "isotope": "17O", "quadrupole_coupling_size_MHz": 2.13, "highest_NQR_line_MHz": 0.64}, "O2": {"Vzz_1e21_V_per_m2": 2.74, "asymmetry": 0.96, "isotope": "17O", "quadrupole_coupling_size_MHz": 1.69, "highest_NQR_line_MHz": 0.451}, "O3": {"Vzz_1e21_V_per_m2": -4.21, "asymmetry": 0.92, "isotope": "17O", "quadrupole_coupling_size_MHz": 2.6, "highest_NQR_line_MHz": 0.698}, "O4": {"Vzz_1e21_V_per_m2": 3.58, "asymmetry": 0.9, "isotope": "17O", "quadrupole_coupling_size_MHz": 2.21, "highest_NQR_line_MHz": 0.595}, "O5": {"Vzz_1e21_V_per_m2": -3.73, "asymmetry": 0.11, "isotope": "17O", "quadrupole_coupling_size_MHz": 2.31, "highest_NQR_line_MHz": 0.691}, "O6": {"Vzz_1e21_V_per_m2": 5.8, "asymmetry": 0.53, "isotope": "17O", "quadrupole_coupling_size_MHz": 3.59, "highest_NQR_line_MHz": 1.03}, "O7": {"Vzz_1e21_V_per_m2": 5.82, "asymmetry": 0.3, "isotope": "17O", "quadrupole_coupling_size_MHz": 3.6, "highest_NQR_line_MHz": 1.06}}}, "ground_state": {"method": "r²SCAN+rVV10", "program": "dft", "energy_above_hull_meV_per_atom": 8, "magnetic_order": "antiferromagnetic"}, "notes_on_the_results": {"notes": ["By Löwdin's projections, V's d orbitals hold 3.28 electrons, and dxy + dx²−y² − (dxz + dyz)/2 − dz² is +0.04, with z along the axis of Vzz. These counts move charge from anions to cations, so they compare only between sites with like neighbours, and to about 0.03 electron. A positive imbalance makes Vzz more positive, but uneven p orbitals, which aren't counted, often outweigh it.", "Where the asymmetry is near 1, Vzz's sign and axis say little."]}, "run_times": {"this_property": ["r²SCAN+rVV10 single point with electric field gradients (48 atoms, 60 k-points, spin-polarised): 5.4 min on 16 vCPUs (Intel Xeon).", "r²SCAN+rVV10 single point (48 atoms, 60 k-points, spin-polarised): 5.4 min on 16 vCPUs (Intel Xeon).", "Together these used 2.9 vCPU-hours."]}}